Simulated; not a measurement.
{"formula": "Gd2GaGe", "space_group": "Amm2", "property": "magnetic ground state among collinear orders", "method": {"name": "r²SCAN", "program": "dft", "known_error": "On compounds whose moments are Gd's in our tests, it told rightly whether a magnet has a net moment or is an antiferromagnet in 74 of 88, and gave a net moment to 14 of the 68 antiferromagnets. Its competing phases and elements may have used any of our builds. Put on one zero, their energies agreed within 0.13 meV per atom in nine of ten, but about one magnetic run in fifty ended in another state."}, "notes": ["The moments are spins alone, and a site's is that within a sphere whose radius is about 0.4 of its atom's shortest bond.", "A label such as Gd1 counts that element's sites, in the structure's order.", "The polarisation is averaged over about 0.1 eV.", "r²SCAN can choose the wrong magnetic order in a metal."], "caution": "Some of these results are doubtful; see the notes after them.", "values": {"magnetic_order": "ferromagnetic", "kind_of_order_is_decided_in_this_method": false, "net_moment_μB_per_formula_unit": 15.26, "magnetisation_T": 1.87, "site_moments_μB": {"Gd1": 7.25, "Gd2": 7.25, "Ga": -0.04, "Ge": -0.07}, "spin_polarisation_at_fermi_level_percent": 23, "list_of_orders": [{"order": "parallel spins", "energy_meV_per_magnetic_atom": 0}, {"order": "spins opposed in all of the Gd1–Gd2 pairs at 3.69 Å, none at 3.79 Å and all of the Gd1–Gd1 pairs at 5.87 Å", "energy_meV_per_magnetic_atom": 4.7}, {"order": "spins opposed in half of the Gd1–Gd2 pairs at 3.69 Å, 1/4 at 3.79 Å and 3/4 of the Gd1–Gd1 pairs at 5.87 Å", "energy_meV_per_magnetic_atom": 31}]}, "structure": {"cell": {"a": 4.043, "b": 4.324, "c": 10.904}, "sites": [["Gd", "2a", 0, 0, 0], ["Gd", "2b", 0.5, 0, 0.2834], ["Ga", "2a", 0, 0, 0.7164], ["Ge", "2b", 0.5, 0, 0.5677]], "relaxed_in": "r²SCAN", "starting_structure": "a calculated one from the Open Quantum Materials Database"}, "ground_state": {"method": "r²SCAN", "program": "dft", "energy_above_hull_meV_per_atom": 0}, "notes_on_the_results": {"notes": ["By their coarse meshes of k-points, the list's energies can be several meV off.", "The magnetic order is undecided, since the lowest states are too close to rank with confidence. One of them has opposed spins and no net moment, and the values are for another.", "This is the lowest state found from ten collinear starts. The list's distances and energies, per Gd, are from rougher runs with fewer k-points, on the structure relaxed from parallel spins. With the two compared states relaxed and with the full k-points, the best other state lies 0.1 meV per Gd higher. The list leaves out further states, from +59 up."]}}